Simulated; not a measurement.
{"formula": "Co(O2)F2", "space_group": "P2/c", "property": "electric field gradients and quadrupole couplings", "method": {"name": "r²SCAN+U+rVV10 (U = 2.3 eV on Co)", "program": "dft", "known_error": "In our tests on 74 crystals, none a known magnet or with a U, 83 quadrupole couplings lay typically 10% from the measured ones, but small ones can be far off, and in four salts with nearly degenerate d orbitals Fe's Mössbauer splittings were mostly 1.6 to 3 times too large."}, "notes": ["The gradients are for atoms at rest. Vzz is the tensor's principal value of largest size. A coupling is the size of eQVzz/h, for the isotope's tabulated quadrupole moment Q (Stone, IAEA, INDC(NDS)-0833, 2021).", "The gradients are those of the magnetic state, whose order, uneven filling of the orbitals or slight distortion can give a site a gradient or an asymmetry that the structure's symmetry forbids. Where it makes a site's atoms differ, the largest is given. An NQR line leaves out the hyperfine field of that order, which would split it.", "The remaining notes are on the crystal's structure and ground state.", "In our tests on oxides, the gap in r²SCAN with a U missed measured ones by 0.5 eV on average, and was about as often too wide as too narrow.", "r²SCAN+U+rVV10 can choose the wrong magnetic order, or give one to a crystal that really has none."], "caution": "The crystal's structure or ground state is in some doubt; see the notes after the results.", "structure": {"cell": {"a": 7.969, "b": 3.131, "c": 5.445, "beta": 90.74}, "sites": [["Co", "2e", 0, 0.2495, 0.25], ["O", "4g", 0.4243, 0.1904, 0.2483], ["F", "4g", 0.1196, 0.2508, 0.9192]], "relaxed_in": "r²SCAN+U+rVV10 (U = 2.3 eV on Co)", "starting_structure": "a calculated one from the Alexandria database"}, "values": {"sites": {"Co": {"Vzz_1e21_V_per_m2": 9.46, "asymmetry": 0.02, "Vzz_axis": "along a", "isotope": "59Co", "quadrupole_coupling_size_MHz": 96.1, "highest_NQR_line_MHz": 20.6}, "O": {"Vzz_1e21_V_per_m2": 14.3, "asymmetry": 0.01, "isotope": "17O", "quadrupole_coupling_size_MHz": 8.85, "highest_NQR_line_MHz": 2.66}, "F": {"Vzz_1e21_V_per_m2": -3.67, "asymmetry": 0.03}}}, "ground_state": {"method": "r²SCAN+U+rVV10", "program": "dft", "energy_above_hull_meV_per_atom": 8, "magnetic_order": "ferrimagnetic", "kind_of_order_is_decided_in_this_method": false}, "notes_on_the_results": {"notes": ["By Löwdin's projections, Co's d orbitals hold 7.19 electrons, and dxy + dx²−y² − (dxz + dyz)/2 − dz² is +0.22, with z along the axis of Vzz. These counts move charge from anions to cations, so they compare only between sites with like neighbours, and to about 0.03 electron. A positive imbalance makes Vzz more positive, but uneven p orbitals, which aren't counted, often outweigh it.", "The remaining notes are on the crystal's structure and ground state.", "The crystal's relaxation began in space group C2/m with 5 atoms in the primitive cell, and didn't keep that symmetry.", "The crystal holds O₂ or O₃ units that are hardly reduced. They gain from oxygen's fitted energy without having reacted, so it looks more stable than it is.", "The magnetic order is undecided, since the orders that were compared may have ended in different structures or states.", "The electrons with a U may settle in several states, and this is the lowest that a search found in this cell."]}, "run_times": {"this_property": ["r²SCAN+U+rVV10 single point with electric field gradients (20 atoms, 144 k-points, spin-polarised): 2.0 min on 16 vCPUs (Intel Xeon).", "r²SCAN+U+rVV10 single point (20 atoms, 144 k-points, spin-polarised): 2.0 min on 16 vCPUs (Intel Xeon).", "Together these used 65 vCPU-minutes."]}}